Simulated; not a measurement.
{"formula": "Sr2Pt4SnGe3", "space_group": "P-4m2", "property": "optical response and colour of a metal", "method": {"name": "r²SCAN", "program": "dft", "known_error": "In our tests on 21 metals, its reflectance near 633 nm missed the measured one by 4 percentage points in the median, but by 19 to 28 in copper, TiN and AuAl₂, and in an earlier test by 38 in VN."}, "notes": ["The spectrum is that of independent particles, without local fields or spin–orbit coupling. The free electrons' damping isn't calculated, but taken as 0.1 eV. The transitions between bands are smeared by 0.1 eV, and their lifetimes, which would smooth peaks and dips, are left out.", "A reflectance is a flat surface's at normal incidence, and the colour is that of its mirror reflection in daylight. They and ε are means over polarisations. The film is free-standing and has that mean ε, and the sunlight is AM1.5G. The sphere is far smaller than the wavelength, and a value for a range is a mean over photon energy.", "The lowest plasmon is taken as the first energy at which ε₁ rises through zero with an ε₂ under 2, or under 5 if that zero is sharp. The strongest peak of energy loss can lie far higher. Over 8 eV ε₁ often grazes zero, so the plasmon can be many eV wide, and another zero could have counted. Its energy hasn't been tested against measurement."], "values": {"unscreened_plasma_energy_of_free_electrons_eV": 4.74, "least_unscreened_plasma_energy_over_polarisations_eV": 2.82, "polarisation_of_plasmon_and_onset": "across c", "lowest_plasmon_eV": 13.78, "interband_onset_eV": null, "reflectance_percent": {"450 nm": 51, "550 nm": 60, "633 nm": 64, "650 nm": 65}, "permittivity_at_633_nm": {"ε1": -9.4, "ε2": 14}, "interband_ε2": {"0.5 eV": 49, "0.75 eV": 38, "1 eV": 41, "1.25 eV": 27, "1.5 eV": 23, "2 eV": 13, "3 eV": 5.9, "5 eV": 6.7}, "plasmonic_quality_−ε1/ε2_at_633_nm": 0.67, "colour_CIELAB": {"L*": 82, "a*": 1, "b*": 9, "C*": 9}, "sunlight_absorbed_by_an_opaque_piece_percent": 36, "daylight_through_a_10_nm_film_percent": 37, "width_of_hyperbolic_range_eV": 0.0, "absorption_of_a_small_sphere_in_water_um2_per_um3": {"400 to 700 nm": 30, "700 to 1350 nm": 5.0}, "mean_interband_ε2_from_800_to_2500_nm": 34}, "structure": {"cell": {"a": 4.467, "c": 10.281}, "sites": [["Sr", "2g", 0, 0.5, 0.2443], ["Pt", "1a", 0, 0, 0], ["Pt", "1b", 0.5, 0.5, 0], ["Pt", "2g", 0, 0.5, 0.6375], ["Sn", "1c", 0.5, 0.5, 0.5], ["Ge", "1d", 0, 0, 0.5], ["Ge", "2g", 0, 0.5, 0.8808]], "relaxed_in": "r²SCAN", "starting_structure": "a calculated one from the Alexandria database"}, "ground_state": {"method": "r²SCAN", "program": "dft", "energy_above_hull_meV_per_atom": 26, "magnetic_order": "none"}, "notes_on_the_results": {"notes": ["The free electrons' plasma energy is 4.74 eV (5.5 across c and 2.8 along c). The plasmon is given for light polarised across c, where the crystal conducts best. That polarisation's ε₁ first rises through zero at 3.62 eV, but with an ε₂ of 6.1 that is too damped to count as a plasmon. The lowest zero that is sharp, or has little loss, is the plasmon at 13.78 eV. By axis, the lowest plasmons are: none under 8 eV (a zero at 3.62 eV is too damped) across c and 3.14 eV (a zero at 0.56 eV is too damped) along c.", "Up to 8 eV, the mean ε₂ of the transitions between bands has a local peak of 7.6 at 5.6 eV. For light polarised across c, the ε₂ of the transitions between bands is already over 1 at 0.3 eV, the lowest energy that is looked at, so no onset is given. A clear window, in which it stays under 1 just above the plasmon, is looked for only where the plasmon lies under 5 eV.", "At 633 nm, depending on the polarisation, it reflects 61% across c and 70% along c, a contrast of 9 points.", "Between 0.5 and 5 eV, a small sphere of it in water absorbs with its most prominent peak at 2.96 eV, where its cross-section for each volume is 54 μm² per μm³ and ε is −2.3 + 3.5i for the polarisation that absorbs most. The sphere's plasmon needs ε₁ near −3.5 and a small ε₂.", "From 3.15 eV to 3.61 eV, ε₁ is negative for one polarisation and positive for another, and that is the widest of several such stretches. But to count as hyperbolic it has to be larger in size than ε₂ in both, and no such range is 0.05 eV wide. Within that stretch it comes nearest at 3.36 eV, where ε is −0.63 + 7.0i across c and 1.6 + 4.0i along c."]}, "run_times": {"this_property": ["r²SCAN single point with independent-particle optics (10 atoms, 294 k-points, 147-point k-mesh for the optics, 167 bands, k·p interpolation between the k-points): 84 s on 4 vCPUs (AMD EPYC)."]}}